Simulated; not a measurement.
{"formula": "H3SI", "space_group": "R3m", "property": "spin–orbit splittings at the band edges", "method": {"name": "r²SCAN with spin–orbit coupling", "program": "dft", "known_error": "In our tests on 11 semiconductors with no atom heavier than tellurium, r²SCAN's split-off energies were typically 5% under the measured ones (in Carrier and Wei, arXiv:cond-mat/0403409), while its gaps are usually too narrow, and its spin splittings have had only one test against measurement (Sakano et al., arXiv:1205.3005)."}, "notes": ["The bands, and so the gap, were made self-consistent with spin–orbit coupling, with no atom moved.", "Coordinates of k are in the reciprocal axes of the conventional cell.", "The remaining notes are on the crystal's structure and ground state.", "In a crystal of molecules, the gap in r²SCAN+rVV10 was typically 35 to 45% narrower than by G₀W₀ in our tests.", "With spin–orbit coupling a gap in r²SCAN+rVV10 is usually too narrow, so it needn't be nearer the real one than the gap without."], "caution": "The crystal's structure or ground state is in some doubt; see the notes after the results.", "structure": {"cell": {"a": 5.877, "c": 8.8}, "sites": [["H", "9b", 0.117, 0.883, 0], ["S", "3a", 0, 0, 0.9172], ["I", "3a", 0, 0, 0.4513]], "relaxed_in": "r²SCAN+rVV10", "starting_structure": "a calculated one, made by putting other elements into a structure from the Materials Project or the Crystallography Open Database and relaxing it with the learned potential PET-OMat"}, "values": {"r²SCAN_gap_without_the_coupling_eV": 4.07, "r²SCAN_gap_with_the_coupling_eV": 3.78, "valence_top_at": "near k = (0.02, 0.01, 0)", "conduction_bottom_at": "zone-boundary point k = (0, 0.5, 1)", "valence_split_off_energy_eV": 0.99, "valence_spin_splitting_meV": 23, "valence_spin_splitting_coefficient_α_eV_Å": 0.37, "conduction_spin_splitting_meV": 0, "conduction_spin_splitting_coefficient_α_eV_Å": "under 0.05"}, "ground_state": {"method": "r²SCAN+rVV10", "program": "dft", "energy_above_hull_meV_per_atom": 0, "magnetic_order": "none"}, "notes_on_the_results": {"notes": ["Without the coupling, the valence edge at Γ has three levels within 90 meV. With it, the second pair of levels there lies 66 meV lower than the first, and the third 1.02 eV lower. That fits one threefold level which the crystal field has split, with a split-off energy of 989 meV, though the levels' orbitals weren't examined.", "Without the coupling, the conduction edge isn't a threefold level that lies clear of the other bands, so it gets no split-off energy.", "Spins at the valence edge: the band's two branches lie 23 meV apart. The edge lies 0.035 Å⁻¹ from Γ, where time reversal makes them meet, and 7.6 meV higher than the band there. Near Γ they part by 2αk, with a linear coefficient α of 0.37 eV Å across [0 0 1] and next to nothing along it. The spins circle round the point at right angles to k, in Rashba's pattern. Their component along any one axis makes up at most 50% of their squared length, with each direction of k weighted by its splitting squared. Rashba's pattern makes up 100% of the spins' squared length, with the same weights.", "Spins at the conduction edge: the band's two branches lie within 1 meV of each other. Near the zone-boundary point k = (0, 0.5, 1) they have no splitting that is linear in k, or one with a coefficient under 0.05 eV Å. The fit gives about 0.033, which is too small to be resolved here.", "The remaining notes are on the crystal's structure and ground state.", "The crystal's relaxation moved far from the starting structure."]}, "run_times": {"this_property": ["r²SCAN single point, 2 runs (5 atoms): 5 s (108 k-points) and 7 s (500 k-points) on 4 vCPUs (Intel Xeon).", "r²SCAN single point with band energies, 3 runs (5 atoms, 108 k-points): from 5 s (bands at 22 k-points) to 12 s (bands at 101 k-points) on 4 vCPUs (Intel Xeon), summing to 23 s.", "r²SCAN+SOC single point with band energies (5 atoms, 108 k-points, with a search for the band edges over many further k-points): 8 s on 16 vCPUs (Intel Xeon).", "Together these used 4.5 vCPU-minutes."]}}